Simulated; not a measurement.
{"formula": "KLiSbBr6", "space_group": "P312", "property": "refractive index and optical absorption", "method": {"name": "r²SCAN+rVV10 by independent particles, moved to HSE06's gap, without excitons, local fields, phonons or spin–orbit coupling", "program": "dft", "known_error": "We have no test on magnets, and in our tests on 54 other crystals with direct gaps over 1.2 eV, it missed the refractive index measured below the gap by 3% on average."}, "notes": ["The onsets share the error of HSE06's gap. We have no test on such magnets, and in our tests on 44 magnetic insulators of 3d metals HSE06 missed the measured gap by 0.7 eV on average.", "The remaining notes are on the crystal's structure and ground state.", "r²SCAN+rVV10 can choose the wrong magnetic order, or give one to a crystal that really has none."], "caution": "Some of these results are doubtful; see the notes after them.", "structure": {"cell": {"a": 6.956, "c": 7.002}, "sites": [["K", "1a", 0, 0, 0], ["Li", "1d", "1/3", "2/3", 0.5], ["Sb", "1f", "2/3", "1/3", 0.5], ["Br", "6l", 0.3695, 0.0009, 0.7227]], "relaxed_in": "r²SCAN+rVV10", "starting_structure": "a calculated one from the Alexandria database"}, "values": {"refractive_index_at_long_wavelengths": 2.19, "electronic_permittivity": 4.8, "refractive_index_at_589_nm": 2.07, "refractive_index_at_589_nm_by_polarisation": {"across c": 2.09, "along c": 2.03}, "birefringence_at_long_wavelengths": 0.095, "birefringence_at_589_nm": 0.062, "abbe_number": null, "onset_of_direct_absorption_at_1_per_μm_eV": 0.81, "onset_above_band_gap_eV": 0.15, "onset_of_direct_absorption_at_10_per_μm_eV": 0.81, "direct_absorption_at_589_nm_per_μm": 3.9, "efficiency_of_an_ideal_solar_cell_0.5_μm_thick_by_direct_absorption_percent": 8.3}, "ground_state": {"method": "r²SCAN+rVV10", "program": "dft", "energy_above_hull_meV_per_atom": 48, "magnetic_order": "antiferromagnetic", "kind_of_order_is_decided_in_this_method": false}, "notes_on_the_results": {"notes": ["Every transition is moved up by 0.44 eV, which makes the least direct gap 0.81 eV, as in HSE06. The band gap in HSE06 is 0.66 eV, and without phonons nothing is absorbed between the two.", "The transition across r²SCAN+rVV10's least direct gap is weak: its Kane energy 2|p|²/m is 0.16 eV, as a mean over polarisations (0.00 across c and 0.49 along c). No transition at that point up to 3.0 eV higher has a mean Kane energy of 1 eV. But absorption is strong just above that gap, so the transition across the least direct gap doesn't describe the edge.", "Up to 8 eV, the mean ε₂, smoothed by 0.1 eV, has peaks of 1.4 at 1.9 eV, 4.4 at 4.3 eV, 5.0 at 4.9 eV and 6.8 at 6.3 eV.", "Light of 589 nm lies above the direct gap, so the index there is the real part of a complex one, which we haven't tested and which can change fast with the wavelength. The mean index doesn't rise from 656 nm to 486, where it is 2.16 and 1.88, so it has no Abbe number.", "Sunlight (AM1.5G) offers 61.1 mA/cm² above the band gap of 0.66 eV, of which a film 500 nm thick on a mirror, with no reflection at its front, absorbs 24.9 by direct transitions. With only the radiative loss of a perfect absorber with that gap, a film's efficiency would be 8.3%. That is as uncertain as the absorption near the edge.", "The shift exceeds the gap that it corrects, so the strength of the absorption near the edge is uncertain. Where that absorption is strong, the index is uncertain too, even at long wavelengths. In a magnet one shift for all transitions is crude, and those within an ion's own shell, which colour many such crystals, are missing. If p, d or f levels of Sb form a band edge, spin–orbit coupling mixes them, which can brighten a weak or forbidden transition, though not one that parity forbids.", "The remaining notes are on the crystal's structure and ground state.", "The magnetic order is undecided, since the lowest states are too close to rank with confidence.", "The gap depends on the order: in r²SCAN+rVV10 and on the same k-points, another state, with a net moment of 1.0 μB per formula unit, has no gap.", "In r²SCAN+rVV10, a gap as narrow as this crystal's is often half the real one, or less.", "By the formula's charges, its Sb has a partly filled s shell, so in the real crystal those ions may split into two valences, and have no moments. In our tests the lowest forms of BaBiO₃, SrBiO₃ and BiO₂ had two Bi sites and no moments."]}, "run_times": {"this_property": ["HSE06 single point with band energies, 3 runs (18 atoms, 18 k-points, spin-polarised): from 1.8 min (bands at 3 k-points) to 4.8 min (bands at 21 k-points) on 16 vCPUs (Intel Xeon), summing to 8.6 min.", "r²SCAN+rVV10 single point with independent-particle optics (18 atoms, 196 k-points, 170 bands, k·p interpolation between the k-points, spin-polarised): 2.9 min on 16 vCPUs (Intel Xeon).", "r²SCAN+rVV10 single point with independent-particle optics (18 atoms, 196 k-points, 1 k-point for the optics, 24 empty bands, spin-polarised): 72 s on 16 vCPUs (Intel Xeon).", "Together these used 3.4 vCPU-hours."]}}